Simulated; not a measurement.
{"series": "Exchange of I in TaI5 with a co-reactant, in the gas", "what_changes": "the co-reactant", "about": "These values are gathered from the members' own records, and the series may have further members that aren't given here. A pair of members is compared in the methods that have both. The methods disagree on it if two put it in opposite orders, each by more than any stated margin, and it's otherwise too close to tell if one is within that margin. Signs are counted likewise. A percentage is null where the mean size is within the margin. Agreement between methods doesn't show that they're right.", "quantities": [{"quantity": "the reaction's enthalpy at 298 K, in kJ/mol", "methods_and_checks": ["Single points, in Gaussian bases, on PBE0-D3(BJ) structures, with shared vibrational and spin–orbit terms. CCSD(T) is in a triple-zeta basis, with MP2's correction to quadruple zeta. A member may never have been made. The check that follows covers only the members that are marked as within it. On 30 measured exchange enthalpies (nearly all the mean, per ligand, of replacing all of a centre's halides, methyls or hydrides with HF or water), ωB97M-V is off by a mean of 5 kJ/mol (11%), and passes the marks that were set beforehand."], "members": [{"member": "H2, which leaves H on the centre and gives H–I", "ωB97M-V": 78.2, "PBE0-D3(BJ)": 90.4, "r²SCAN-D4": 92.0, "ωB97M(2)": 97.1, "CCSD(T)": 92.8}, {"member": "SiH4, which leaves H on the centre and gives SiH3–I", "ωB97M-V": 17.3, "PBE0-D3(BJ)": 25.8, "r²SCAN-D4": 25.9, "ωB97M(2)": 34.9, "CCSD(T)": 31.4}, {"member": "HF, which leaves F on the centre and gives H–I", "note": "It's within the check.", "ωB97M-V": -49.2, "PBE0-D3(BJ)": -26.9, "r²SCAN-D4": -49.5, "ωB97M(2)": -30.1, "CCSD(T)": -32.2}, {"member": "NH3, which leaves NH2 on the centre and gives H–I", "ωB97M-V": 3.3, "PBE0-D3(BJ)": 20.4, "r²SCAN-D4": 13.5, "ωB97M(2)": 21.3, "CCSD(T)": 16.3}, {"member": "H2O, which leaves OH on the centre and gives H–I", "ωB97M-V": -21.6, "PBE0-D3(BJ)": -2.4, "r²SCAN-D4": -17.0, "ωB97M(2)": -0.9, "CCSD(T)": -5.4}, {"member": "H2S, which leaves SH on the centre and gives H–I", "ωB97M-V": 12.7, "PBE0-D3(BJ)": 15.4, "r²SCAN-D4": 13.0, "ωB97M(2)": 20.3, "CCSD(T)": 17.2}], "agreement": {"margin": 4.0, "all methods": {"on_each_member's_sign": {"agree": 4, "disagree": 0, "too_close_to_tell": 2}, "on_each_pair's_order": {"agree": 14, "disagree": 1}}, "PBE0-D3(BJ) against ωB97M-V": {"on_each_member's_sign": {"agree": 4, "disagree": 0, "too_close_to_tell": 2}, "on_each_pair's_order": {"agree": 14, "disagree": 1}, "mean_difference": 13.7, "mean_absolute_difference_as_percent_of_the_mean_size": 45.0, "mean_absolute_difference_in_changes_between_members_as_percent_of_their_mean_size": 17.7}, "r²SCAN-D4 against ωB97M-V": {"on_each_member's_sign": {"agree": 5, "disagree": 0, "too_close_to_tell": 1}, "on_each_pair's_order": {"agree": 14, "disagree": 0, "too_close_to_tell": 1}, "mean_difference": 6.2, "mean_absolute_difference_as_percent_of_the_mean_size": 20.7, "mean_absolute_difference_in_changes_between_members_as_percent_of_their_mean_size": 13.7}, "ωB97M(2) against ωB97M-V": {"on_each_member's_sign": {"agree": 4, "disagree": 0, "too_close_to_tell": 2}, "on_each_pair's_order": {"agree": 14, "disagree": 0, "too_close_to_tell": 1}, "mean_difference": 17.0, "mean_absolute_difference_as_percent_of_the_mean_size": 55.9, "mean_absolute_difference_in_changes_between_members_as_percent_of_their_mean_size": 9.3}, "CCSD(T) against ωB97M-V": {"on_each_member's_sign": {"agree": 5, "disagree": 0, "too_close_to_tell": 1}, "on_each_pair's_order": {"agree": 14, "disagree": 0, "too_close_to_tell": 1}, "mean_difference": 13.2, "mean_absolute_difference_as_percent_of_the_mean_size": 43.6, "mean_absolute_difference_in_changes_between_members_as_percent_of_their_mean_size": 9.5}}}, {"quantity": "the saddle point's enthalpy over the separate reactants at 298 K, in kJ/mol", "methods_and_checks": ["Single points, in Gaussian bases, on PBE0-D3(BJ) structures, with shared vibrational and spin–orbit terms. CCSD(T) is in a triple-zeta basis, with MP2's correction to quadruple zeta. A member may never have been made. The check that follows covers only the members that are marked as within it. A check on 9 measured activation energies (of β-hydride elimination from alkyls of B, Al and Ga, and of the decay of SiH4, Si2H6 and GeH4) missed its marks, as only 5 gave a saddle in PBE0. With ωB97M-V added for such saddles, 9 of the same cases give one, and ωB97M-V is off by a mean of 10 kJ/mol (6.3%), and most on Si2H6, whose saddle lies under its products. Its changes between like molecules are 83% off, and too few are clear for a verdict. Any complex of the two reactants isn't calculated here. Where a Lewis acid meets a base such as NH3 or H2O, the barrier from their complex can be higher by 100 kJ/mol or more."], "members": [{"member": "H2, which leaves H on the centre and gives H–I", "ωB97M-V": 86.5, "PBE0-D3(BJ)": 78.7, "r²SCAN-D4": 82.2, "ωB97M(2)": 95.4, "CCSD(T)": 92.5}, {"member": "SiH4, which leaves H on the centre and gives SiH3–I", "ωB97M-V": 62.0, "PBE0-D3(BJ)": 52.3, "r²SCAN-D4": 65.8, "ωB97M(2)": 67.8, "CCSD(T)": 67.5}, {"member": "HF, which leaves F on the centre and gives H–I", "ωB97M-V": 3.6, "PBE0-D3(BJ)": 6.6, "r²SCAN-D4": -8.8, "ωB97M(2)": 11.8, "CCSD(T)": 13.7}, {"member": "NH3, which leaves NH2 on the centre and gives H–I", "note": "PBE0-D3(BJ) gave no saddle here that could be followed down to both sides, so for this barrier the structures and vibrations of the saddle and the reactants are ωB97M-V's.", "ωB97M-V": 27.6, "PBE0-D3(BJ)": 23.0, "r²SCAN-D4": 19.3, "ωB97M(2)": 34.1, "CCSD(T)": 29.9}, {"member": "H2O, which leaves OH on the centre and gives H–I", "ωB97M-V": 13.3, "PBE0-D3(BJ)": 14.1, "r²SCAN-D4": 3.4, "ωB97M(2)": 20.7, "CCSD(T)": 18.7}, {"member": "H2S, which leaves SH on the centre and gives H–I", "ωB97M-V": 25.1, "PBE0-D3(BJ)": 8.4, "r²SCAN-D4": 13.0, "ωB97M(2)": 25.0, "CCSD(T)": 23.5}], "agreement": {"margin": 4.0, "all methods": {"on_each_member's_sign": {"agree": 4, "disagree": 1, "too_close_to_tell": 1}, "on_each_pair's_order": {"agree": 12, "disagree": 1, "too_close_to_tell": 2}}, "PBE0-D3(BJ) against ωB97M-V": {"on_each_member's_sign": {"agree": 5, "disagree": 0, "too_close_to_tell": 1}, "on_each_pair's_order": {"agree": 12, "disagree": 1, "too_close_to_tell": 2}, "mean_difference": -5.83, "mean_absolute_difference_as_percent_of_the_mean_size": 19.5, "mean_absolute_difference_in_changes_between_members_as_percent_of_their_mean_size": 23.7}, "r²SCAN-D4 against ωB97M-V": {"on_each_member's_sign": {"agree": 4, "disagree": 0, "too_close_to_tell": 2}, "on_each_pair's_order": {"agree": 14, "disagree": 0, "too_close_to_tell": 1}, "mean_difference": -7.2, "mean_absolute_difference_as_percent_of_the_mean_size": 23.3, "mean_absolute_difference_in_changes_between_members_as_percent_of_their_mean_size": 18.8}, "ωB97M(2) against ωB97M-V": {"on_each_member's_sign": {"agree": 5, "disagree": 0, "too_close_to_tell": 1}, "on_each_pair's_order": {"agree": 14, "disagree": 0, "too_close_to_tell": 1}, "mean_difference": 6.12, "mean_absolute_difference_as_percent_of_the_mean_size": 16.9, "mean_absolute_difference_in_changes_between_members_as_percent_of_their_mean_size": 9.4}, "CCSD(T) against ωB97M-V": {"on_each_member's_sign": {"agree": 5, "disagree": 0, "too_close_to_tell": 1}, "on_each_pair's_order": {"agree": 14, "disagree": 0, "too_close_to_tell": 1}, "mean_difference": 4.62, "mean_absolute_difference_as_percent_of_the_mean_size": 14.2, "mean_absolute_difference_in_changes_between_members_as_percent_of_their_mean_size": 12.4}}}]}